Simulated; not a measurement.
{"formula": "Na3UGe2Te6", "space_group": "C2/m", "property": "orbital make-up of the electronic states", "method": {"name": "r²SCAN+rVV10, with Löwdin's projections of the states", "program": "our DFT code", "known_error": "In our tests on 61 crystals, our DFT code and VASP agreed within 0.05 eV on a centre and 1 point on a share nine times in ten, but another choice of orbitals often changes a share by 10 to 60% of itself, and typically moves a centre by 0.1 eV, or by 0.3 for an early metal's d and 0.7 for a metal's p."}, "notes": ["Our DFT code projects the states on free atoms' orbitals, made orthogonal by Löwdin's method, and our own script averages over energy, so counts and shares are approximate.", "A shell's centre is the mean energy of the middle 80% of its filled states, over all its element's atoms, and its marks are the means around their 10% and 90% points. Its count includes its share of the bonds, so a formally empty shell has one too.", "Energies are from the valence-band top, and states are counted down to −12 eV, or −17 for U 6d, Ge 4s, Ge 4p, Te 5s and Te 5p. A shell may have gaps between its marks, so its centre is a mean and needn't be a level. Weight in a distant band can pull a mark far out, and the centre too.", "In reality the 5f states of U are much changed by spin–orbit coupling and by correlation, which are left out, so their figures are only a rough guide.", "The shares of the highest filled and the lowest empty state are means over any states that are degenerate with them. Those within 0.3 eV can differ, since a flatter band nearby can outweigh that state.", "The rest of the states lies in shells that aren't named, such as most elements' outer s, or in no orbital, as between the atoms. Most metals' empty p shells aren't projected on, so their neighbours' counts and shares take in part of that weight.", "The d shell of U is wide enough to take in part of the neighbours' states, so its weight in the filled states can be too high.", "These states are calculated without spin–orbit coupling, which would split Te 5p.", "The remaining notes are on the crystal's structure and ground state.", "A partly filled 5f shell has several states in r²SCAN, and a calculation can end in one that is up to 0.1 eV per atom above the lowest, with another gap and another ranking of the magnetic orders.", "The ground state's moments on uranium are the spins alone, without the orbital moments that spin–orbit coupling brings. The real moments on uranium, and their order, may be quite different, or they may vanish.", "With moments on an open 5f shell, the gap in r²SCAN+rVV10 was typically one to two thirds of HSE06's in our tests, both without spin–orbit coupling, which may narrow them.", "r²SCAN+rVV10 can choose the wrong magnetic order, or give one to a crystal that really has none."], "caution": "The crystal's structure or ground state is in some doubt; see the notes after the results.", "structure": {"cell": {"a": 7.547, "b": 13.076, "c": 7.686, "beta": 109.07}, "sites": [["Na", "2a", 0, 0, 0], ["Na", "4g", 0, 0.3318, 0], ["U", "2d", 0, 0.5, 0.5], ["Ge", "4h", 0, 0.1663, 0.5], ["Te", "4i", 0.2421, 0, 0.7241], ["Te", "8j", 0.241, 0.3337, 0.7243]], "relaxed_in": "r²SCAN+rVV10", "starting_structure": "a calculated one from the Alexandria database"}, "values": {"filled_shells": {"U 6d": {"electrons_per_atom": 2.7, "centre_eV": null, "lower_mark_eV": null, "upper_mark_eV": -0.8}, "U 5f": {"electrons_per_atom": 2.9, "centre_eV": -0.86, "lower_mark_eV": -1.7, "upper_mark_eV": -0.4}, "Ge 4s": {"electrons_per_atom": 1.9, "centre_eV": -6.68, "lower_mark_eV": -10.6, "upper_mark_eV": -0.6}, "Ge 4p": {"electrons_per_atom": 2.0, "centre_eV": null, "lower_mark_eV": null, "upper_mark_eV": -1.7}, "Te 5s": {"electrons_per_atom": 1.7, "centre_eV": -10.52, "lower_mark_eV": -11.3, "upper_mark_eV": -8.2}, "Te 5p": {"electrons_per_atom": 4.5, "centre_eV": -1.91, "lower_mark_eV": -3.9, "upper_mark_eV": -0.7}}, "shares_within_0.3_eV_of_the_valence_band_top_percent": {"Te 5p": 60, "Ge 4s": 17, "U 5f": 17, "U 6d": 3, "Ge 4p": 1, "the rest": 2}, "shares_within_0.3_eV_of_the_conduction_band_bottom_percent": {"U 5f": 61, "Te 5p": 31, "Ge 4p": 2, "Ge 4s": 1, "U 6d": 1, "Te 5s": 1, "the rest": 3}, "shares_of_the_highest_filled_state_percent": {"Te 5p": 65, "Ge 4s": 18, "U 5f": 15, "U 6d": 1, "the rest": 2}, "shares_of_the_lowest_empty_state_percent": {"U 5f": 64, "Te 5p": 29, "Ge 4p": 2, "the rest": 3}}, "ground_state": {"method": "r²SCAN+rVV10", "program": "our DFT code", "energy_above_hull_meV_per_atom": 47, "magnetic_order": "antiferromagnetic"}, "notes_on_the_results": {"notes": ["Part of U 6d lies far down, among the s bands, which pull its lower mark down to −10.6 eV, and can pull its centre too, which comes out at −3.25 eV, so neither is given as a value.", "Part of Ge 4p lies far down, among the s bands, which pull its lower mark down to −10.0 eV, and can pull its centre too, which comes out at −3.58 eV, so neither is given as a value.", "The remaining notes are on the crystal's structure and ground state.", "The ground state's band edges weren't searched for again with spin–orbit coupling, so its gap with that may be too wide."]}, "run_times": {"this_property": ["Our DFT code, r²SCAN+rVV10 single point with density of states (24 atoms, 36 k-points, 288-point k-mesh for the density of states, spin-polarised): 7.7 min on 16 vCPUs (Intel Xeon)."]}}